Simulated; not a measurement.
{"formula": "K4TlBr5", "space_group": "I4/m", "property": "electric field gradients and quadrupole couplings", "method": {"name": "r²SCAN+rVV10", "program": "dft", "known_error": "In our tests on 74 crystals, 83 quadrupole couplings of various elements lay typically 10% from the measured ones, and within 25% four times in five, though small ones can be far off."}, "notes": ["The gradients are for atoms at rest. Vzz is the tensor's principal value of largest size. A coupling is the size of eQVzz/h, for the isotope's tabulated quadrupole moment Q (Stone, IAEA, INDC(NDS)-0833, 2021). A site's number counts its element's sites in the structure's order.", "Spin–orbit coupling is left out, which can move the gradients at and beside Tl. In our tests it moved some heavy elements' by next to nothing, and Bi's in Bi₂Se₃ by over half.", "We haven't compared a gradient at Tl with measurement, so the known error doesn't cover it.", "The remaining notes are on the crystal's structure and ground state.", "Without spin–orbit coupling, the gap in r²SCAN+rVV10 of a halide of Tl or Pb is typically about 10% too narrow.", "With spin–orbit coupling a gap in r²SCAN+rVV10 is usually too narrow, so it needn't be nearer the real one than the gap without."], "values": {"sites": {"K": {"Vzz_1e21_V_per_m2": -0.122, "asymmetry": 0.39, "isotope": "39K", "quadrupole_coupling_size_MHz": 0.178, "highest_NQR_line_MHz": 0.091}, "Tl": {"Vzz_1e21_V_per_m2": -2.15, "asymmetry": 0.0}, "Br1": {"Vzz_1e21_V_per_m2": 4.92, "asymmetry": 0.0, "Vzz_axis": "along c (towards a neighbouring Tl)", "isotope": "79Br", "quadrupole_coupling_size_MHz": 36.7, "highest_NQR_line_MHz": 18.3}, "Br2": {"Vzz_1e21_V_per_m2": 2.26, "asymmetry": 0.03, "Vzz_axis": "at right angles to c (along its bonds to K and Tl)", "isotope": "79Br", "quadrupole_coupling_size_MHz": 16.9, "highest_NQR_line_MHz": 8.44}}}, "structure": {"cell": {"a": 10.364, "c": 6.553}, "sites": [["K", "8h", 0.2006, 0.398, 0], ["Tl", "2a", 0, 0, 0], ["Br", "2b", 0, 0, 0.5], ["Br", "8h", 0.101, 0.6964, 0]], "relaxed_in": "r²SCAN+rVV10", "starting_structure": "a calculated one from the Alexandria database"}, "ground_state": {"method": "r²SCAN+rVV10", "program": "dft", "energy_above_hull_meV_per_atom": 6, "magnetic_order": "none"}, "notes_on_the_results": {"notes": ["By Löwdin's projections, Br1's p orbital along the axis of Vzz holds 1.79 electrons, and the two across it 1.92 each on average; Br2's p orbital along the axis of Vzz holds 1.86 electrons, and the two across it 1.92 each on average. These counts move charge from anions to cations, so they compare only between sites with like neighbours, and to about 0.03 electron. In our tests an imbalance of under 0.2 electron followed the gradient poorly."]}, "run_times": {"this_property": ["r²SCAN+rVV10 single point with electric field gradients (10 atoms, 108 k-points): 23 s on 4 vCPUs (Intel Xeon).", "r²SCAN+rVV10 single point (10 atoms, 108 k-points): 27 s on 4 vCPUs (Intel Xeon).", "Together these used 3.3 vCPU-minutes."]}}